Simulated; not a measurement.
{"formula": "YRh2", "space_group": "Fd-3m", "property": "relaxed structure and ground state", "method": {"name": "PBE+D3", "program": "dft", "in_general": "The crystal is relaxed with density functional theory in a plane-wave PAW code, using PBE+D3, with spin. That is PBE, a GGA functional, with the D3(BJ) correction for dispersion forces. DFT starts from a learned potential's guess (PET-MAD or PET-OMat) where that lies near the starting structure, and from the starting structure too where the guess goes far. A few collinear magnetic orders are tried wherever a moment survives, and the relaxation keeps the starting symmetry unless such an order lowers it. All this is at 0 K, for perfectly ordered crystals, without zero-point energy, spin–orbit coupling or a Hubbard U."}, "structure": {"origin_choice": 2, "cell": {"a": 7.466}, "sites": [["Y", "8a", 0.125, 0.125, 0.125], ["Rh", "16d", 0.5, 0.5, 0.5]], "relaxed_in": "PBE+D3", "starting_structure": "a measured one from the Crystallography Open Database", "before_relaxation": {"space_group": "Fd-3m", "origin_choice": 2, "cell": {"a": 7.488}, "sites": [["Y", "8a", 0.125, 0.125, 0.125], ["Rh", "16d", 0.5, 0.5, 0.5]]}}, "values": {"volume_Å3_per_atom": 17.34, "density_g_per_cm3": 9.41, "formation_energy_eV_per_atom": -0.737, "band_gap_eV": 0.0, "magnetic_order": "none"}, "measured": ["Measured at an unlisted temperature: a = 7.488 Å (Transactions of the American Society for Metals 53, 479, 1961; COD 1537870). The relaxed volume is 0.9% smaller."], "notes_on_the_results": {"notes": ["Relaxed YRh₂: space group Fd-3m, 6 atoms in the primitive cell, 17.34 Å³ per atom, 9.41 g/cm³", "Neighbours: Y has 12 Rh at 3.10 Å and 4 Y at 3.23 Å. Rh has 6 Rh at 2.64 Å and 6 Y at 3.10 Å [icosahedron].", "Formation energy: −0.737 eV per atom, from hcp Y (space group P6_3/mmc) and fcc Rh (space group Fm-3m).", "Magnetism: no moments. No lower state came from starting with parallel spins.", "Band gap (PBE+D3): none, so it is a metal. The density of states at the Fermi level, averaged over about 0.1 eV, is 0.50 per eV per atom."]}, "run_times": {"this_calculation": ["PBE+D3 single point, 5 runs (6 atoms): from 11 s (7×7×7 k-mesh, light settings) to 15 s (7×7×7 k-mesh, spin-polarised, light settings) on 4 vCPUs (Intel Xeon), summing to 68 s.", "PBE+D3 relaxation (6 atoms, 7×7×7 k-mesh, 5 steps): 19 s on 4 vCPUs (Intel Xeon).", "PBE+D3 single point with band energies (6 atoms, 432 k-points, bands at 83 k-points): 17 s on 4 vCPUs (Intel Xeon).", "s-dftd3, D3 dispersion energies at several volumes (6 atoms): 1 s on 4 vCPUs (AMD EPYC).", "Together these used 7.0 vCPU-minutes."]}}